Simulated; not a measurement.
{"formula": "Bi4Ge3O12", "space_group": "I-43d", "property": "Pockels effect", "method": {"name": "r²SCAN perturbation theory for χ⁽²⁾, the Raman tensors, the Born charges and the vibrations at Γ, in a clamped cell at 0 K and at low optical frequency", "program": "The DFT code, with our own scripts for combining those by Veithen, Gonze and Ghosez's formula", "known_error": "In our tests on ten bulk crystals with gaps over 1.5 eV in r²SCAN, a main entry was typically 16% from the measured one and 0.6 to 1.3 times it, but three or four times off against films of AlN and GaN, and other entries were rougher."}, "notes": ["r is in Voigt's notation, with x, y and z along a, b and c. Symmetry gives the entries that aren't listed, and all change sign in the inverted crystal.", "Each largest value is over all polarisations of the light and directions of the field. The field's sense, which isn't given, is the one that makes r positive, and its parts' signs follow that.", "A field E changes the refractive index n by −n³rE/2.", "A direction in square brackets is a lattice vector's.", "The tests that give the known error had no compound of Bi.", "The values leave out spin–orbit coupling.", "The remaining notes are on the crystal's structure and ground state.", "With spin–orbit coupling a gap in r²SCAN is usually too narrow, so it needn't be nearer the real one than the gap without."], "caution": "The crystal's structure or ground state is in some doubt; see the notes after the results.", "structure": {"cell": {"a": 10.543}, "sites": [["Bi", "16c", 0.0865, 0.0865, 0.0865], ["Ge", "12a", 0.375, 0, 0.25], ["O", "48e", 0.0383, 0.1238, 0.6804]], "relaxed_in": "r²SCAN", "starting_structure": "a measured one from the Crystallography Open Database"}, "values": {"largest_r_pm_per_V": 1.09, "largest_n3r_pm_per_V": 9.36, "largest_n3r_over_the_permittivity_along_the_field_pm_per_V": 0.61, "of_the_largest_r": {"light_polarised": "along [111]", "field": "along [111]", "electrons_part_pm_per_V": 0.49, "ions_part_pm_per_V": 0.6, "clamped_permittivity_along_the_field": 15.5, "vibrations_that_give_most": [{"frequency_cm-1": 148, "part_pm_per_V": 1.06, "kinetic_energy": "42% on O, 31% on Ge and 27% on Bi"}, {"frequency_cm-1": 64, "part_pm_per_V": -0.63, "kinetic_energy": "86% on Bi"}, {"frequency_cm-1": 390, "part_pm_per_V": 0.36, "kinetic_energy": "73% on O and 24% on Ge"}]}, "r_pm_per_V": {"r41": -0.94}, "electrons_parts_pm_per_V": {"r41": -0.42}, "ions_parts_pm_per_V": {"r41": -0.52}, "refractive_index": 2.051}, "measured": ["Measured: refractive index 2.15 (mean index).", "Measured: refractive index 2.15 (298 K)."], "ground_state": {"method": "r²SCAN", "program": "dft", "energy_above_hull_meV_per_atom": 0, "magnetic_order": "none"}, "notes_on_the_results": {"notes": ["The electrons' response keeps r²SCAN's own gap, which is about 4.3 eV on its k-mesh, though a mesh can miss the band edges. The cell is clamped, as above its acoustic resonances, so the part that a piezoelectric strain adds is left out.", "The product n³r is largest for about the same light and field as r.", "The ratio of n³r to the clamped permittivity along the field is largest for about the same light and field as r.", "The remaining notes are on the crystal's structure and ground state.", "The ground state's band edges weren't searched for again with spin–orbit coupling, so its gap with that may be too wide.", "Without spin–orbit coupling, a wide gap in r²SCAN of an oxide of Bi is typically within about 10% of the measured edge of absorption."]}, "run_times": {"this_property": ["r²SCAN DFPT Raman tensors and χ⁽²⁾ with their ground state (38 atoms, 2×2×2 k-mesh, 4×4×4 k-mesh for the field's response in a reduced basis): 30 min on 16 vCPUs (AMD EPYC).", "r²SCAN DFPT Γ-point phonons, permittivity and Born charges with their ground state (38 atoms, 3×3×3 k-mesh): 12 min on 16 vCPUs (Intel Xeon).", "Together these used 11 vCPU-hours."]}}